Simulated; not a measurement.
{"material": "amorphous B₀.₆Ga₀.₄O₁.₅ on GaP", "family": "amorphous insulators on silicon, germanium and other cubic channels", "design": {"channel": "GaP", "host": "B", "guest": "Ga", "share": 0.4, "nitrogen": 0}, "what": "one cell of amorphous B₀.₆Ga₀.₄O₁.₅", "formula": "Ga20B30O75", "method": "Quenched from the melt with the learned potential PET-MAD, which also gave the vibrations, and relaxed with its cell in r²SCAN (our DFT code). The gap with vibrations is from one snapshot, so its difference from the gap at rest is noisy. A gap is at Γ. It passes over one filled level for every 20 anions, and up to as many empty ones that are spread over fewer than ten atoms. The optical permittivity is from r²SCAN in VASP.", "check_against_measurements": {"summary": "This method failed its check, against internal photoemission from one group on 12 channels and photoemission from seven groups on silicon. Between channels, a change in the insulator's conduction edge over the channel's valence edge was 0.68 eV off (root mean square), where 0.5 was allowed and predicting no change gives 0.70. A change of insulator was 0.69 eV off for electrons, against 0.64, and 0.87 for holes, against 0.92. Without silica, both were about twice as far off as predicting no change. Against internal photoemission, the conduction edges of insulators other than silica lay 0.5 eV too low on silicon, on average, and 0.5 eV too high on germanium. Barriers for holes were 0.7 eV too high on average, and Al₂O₃'s and HfO₂'s on silicon 0.9 to 2.3 eV too high. Nine of the alloy channels weren't compared, SiGe among them. The channel's gap, which the barrier for electrons subtracts, is unchecked, as are the density, the permittivity and the bonds.", "properties": {}}, "caveats": ["By our own rule, a cell is partly crystallised if its cations' strongest Bragg peak is over half a perfect crystal's. Glassy ones have 0.15 to 0.4 of it, and some lie between.", "The hybrid's gaps of these glasses can miss those of real films by about 2 eV either way. Silica's is 9.9 eV against a measured 8.9 (Afanas'ev and Stesmans, 2000)."], "quench_ps": 15.0, "partly_crystallised": false, "density_g_cm3": 3.066, "optical_permittivity_zz": 2.533, "gap_ev": {"r2scan": 4.246, "hse06": 5.492, "dielectric_dependent_pbe0": 7.814, "dielectric_dependent_pbe0_with_vibrations": 7.165}, "cations": {"B": {"anions_around": 3.067, "median_bond_angstrom": 1.377}, "Ga": {"anions_around": 4.45, "median_bond_angstrom": 1.885}}, "largest_force_left_ev_angstrom": 0.13, "structure_from_learned_potential": {"lattice_angstrom": [[11.849, 0.0, 0.0], [0.0, 11.849, 0.0], [0.0, 0.0, 11.849]], "sites_fractional": [["B", 0.5484, 0.5554, 0.4293], ["O", 0.823, 0.6701, 0.1436], ["O", 0.7906, 0.3247, 0.4546], ["O", 0.5596, 0.9148, 0.4052], ["B", 0.2418, 0.9768, 0.2682], ["O", 0.9473, 0.126, 0.5285], ["O", 0.3494, 0.8725, 0.4877], ["B", 0.2488, 0.1694, 0.3466], ["O", 0.2571, 0.6337, 0.372], ["Ga", 0.9651, 0.9884, 0.0367], ["B", 0.5124, 0.6687, 0.0841], ["O", 0.2671, 0.9995, 0.1614], ["O", 0.452, 0.1201, 0.5086], ["B", 0.0539, 0.671, 0.7328], ["O", 0.6191, 0.2312, 0.4868], ["Ga", 0.1426, 0.2277, 0.0307], ["O", 0.2086, 0.4367, 0.7771], ["O", 0.9877, 0.0169, 0.3644], ["O", 0.1593, 0.3693, 0.0874], ["O", 0.9647, 0.2945, 0.2181], ["O", 0.9582, 0.8159, 0.3299], ["B", 0.4101, 0.239, 0.7064], ["O", 0.5789, 0.5923, 0.769], ["Ga", 0.4718, 0.7011, 0.7573], ["O", 0.3406, 0.3254, 0.6772], ["B", 0.5994, 0.1269, 0.2002], ["O", 0.9836, 0.3622, 0.5099], ["O", 0.8304, 0.1829, 0.1151], ["Ga", 0.6959, 0.9727, 0.3558], ["O", 0.6963, 0.8443, 0.258], ["B", 0.3639, 0.7668, 0.1754], ["Ga", 0.4314, 0.9977, 0.4248], ["O", 0.8305, 0.887, 0.0149], ["B", 0.9111, 0.0458, 0.445], ["B", 0.8962, 0.9981, 0.8109], ["O", 0.9408, 0.5141, 0.1152], ["Ga", 0.9985, 0.7324, 0.4504], ["B", 0.8324, 0.6071, 0.5513], ["O", 0.7035, 0.7772, 0.9026], ["O", 0.0251, 0.1436, 0.095], ["B", 0.8862, 0.1145, 0.6333], ["B", 0.7332, 0.252, 0.1141], ["B", 0.9053, 0.3101, 0.8491], ["O", 0.4943, 0.501, 0.3403], ["O", 0.4062, 0.4892, 0.1601], ["B", 0.2453, 0.3879, 0.6809], ["O", 0.7898, 0.538, 0.9106], ["B", 0.9287, 0.6327, 0.1252], ["O", 0.4526, 0.7601, 0.6178], ["Ga", 0.6422, 0.52, 0.6455], ["O", 0.5873, 0.6626, 0.4238], ["O", 0.4353, 0.7555, 0.0845], ["O", 0.5593, 0.4903, 0.5241], ["O", 0.7974, 0.1857, 0.652], ["Ga", 0.8309, 0.4428, 0.0168], ["O", 0.2929, 0.0514, 0.3554], ["B", 0.9666, 0.9236, 0.2962], ["O", 0.1312, 0.1899, 0.6759], ["B", 0.9375, 0.2108, 0.1442], ["O", 0.5426, 0.6315, 0.1956], ["O", 0.1569, 0.5042, 0.2534], ["O", 0.0726, 0.7828, 0.7], ["B", 0.7844, 0.854, 0.9108], ["O", 0.2928, 0.1777, 0.0182], ["B", 0.3312, 0.7612, 0.8736], ["O", 0.0294, 0.595, 0.6495], ["Ga", 0.1515, 0.7266, 0.0573], ["B", 0.8742, 0.3982, 0.4829], ["O", 0.0703, 0.6412, 0.8415], ["O", 0.0662, 0.5813, 0.4139], ["O", 0.282, 0.2249, 0.2538], ["O", 0.2544, 0.7401, 0.1705], ["O", 0.0935, 0.8945, 0.012], ["O", 0.7371, 0.3645, 0.1047], ["O", 0.39, 0.1551, 0.7795], ["O", 0.0173, 0.7024, 0.1213], ["O", 0.2151, 0.9867, 0.8703], ["O", 0.6804, 0.0972, 0.2743], ["O", 0.9352, 0.3424, 0.9524], ["O", 0.7936, 0.3146, 0.8104], ["O", 0.9217, 0.0341, 0.7015], ["Ga", 0.1997, 0.5606, 0.8616], ["B", 0.1638, 0.5767, 0.3463], ["O", 0.55, 0.6195, 0.9926], ["Ga", 0.8149, 0.8213, 0.1591], ["Ga", 0.2621, 0.788, 0.3812], ["Ga", 0.3551, 0.1289, 0.1533], ["O", 0.3245, 0.6528, 0.8257], ["O", 0.1855, 0.3966, 0.5791], ["O", 0.143, 0.2139, 0.8719], ["Ga", 0.0696, 0.4925, 0.5495], ["Ga", 0.6728, 0.6282, 0.902], ["O", 0.1785, 0.8929, 0.3083], ["O", 0.8247, 0.9087, 0.8165], ["O", 0.7727, 0.5932, 0.646], ["O", 0.4263, 0.8165, 0.8518], ["O", 0.8672, 0.7086, 0.516], ["O", 0.9242, 0.9415, 0.1879], ["O", 0.2074, 0.5776, 0.0158], ["O", 0.4053, 0.7971, 0.2813], ["O", 0.1722, 0.2035, 0.4206], ["B", 0.5267, 0.1953, 0.549], ["B", 0.181, 0.9053, 0.9372], ["O", 0.8597, 0.511, 0.4843], ["O", 0.9802, 0.2768, 0.7666], ["Ga", 0.5633, 0.7722, 0.3208], ["O", 0.6286, 0.2018, 0.1169], ["B", 0.48, 0.5375, 0.2339], ["O", 0.9459, 0.0522, 0.8971], ["B", 0.1548, 0.7992, 0.6209], ["B", 0.7658, 0.2831, 0.7047], ["Ga", 0.2772, 0.1233, 0.8695], ["B", 0.3594, 0.8171, 0.5914], ["O", 0.2629, 0.8165, 0.6574], ["O", 0.1338, 0.7874, 0.5072], ["O", 0.5135, 0.2405, 0.6534], ["O", 0.8077, 0.0017, 0.4572], ["O", 0.7026, 0.354, 0.6344], ["B", 0.0834, 0.2265, 0.7725], ["O", 0.2378, 0.7989, 0.9357], ["Ga", 0.0424, 0.4177, 0.1808], ["O", 0.4908, 0.0874, 0.2083], ["Ga", 0.2616, 0.4855, 0.1278], ["B", 0.6994, 0.3024, 0.5204], ["Ga", 0.085, 0.2348, 0.5366]]}, "structure_after_r2scan": {"lattice_angstrom": [[11.267, 0.129, -0.563], [0.129, 11.806, -0.262], [-0.563, -0.262, 11.918]], "sites_fractional": [["B", 0.5715, 0.563, 0.4499], ["O", 0.7936, 0.6744, 0.0736], ["O", 0.7579, 0.3684, 0.4717], ["O", 0.5717, 0.9101, 0.3986], ["B", 0.2216, 0.979, 0.2587], ["O", 0.9447, 0.1187, 0.5268], ["O", 0.3606, 0.8841, 0.486], ["B", 0.2435, 0.1683, 0.3488], ["O", 0.2481, 0.6444, 0.3704], ["Ga", 0.9661, 0.987, 0.0302], ["B", 0.5101, 0.6565, 0.1057], ["O", 0.244, 0.9999, 0.1559], ["O", 0.4591, 0.1341, 0.4858], ["B", 0.0876, 0.6885, 0.7347], ["O", 0.5691, 0.3011, 0.4981], ["Ga", 0.1295, 0.2276, 0.021], ["O", 0.2314, 0.4159, 0.7846], ["O", 0.9995, 0.0052, 0.3676], ["O", 0.1472, 0.3668, 0.0899], ["O", 0.9437, 0.2974, 0.2048], ["O", 0.9632, 0.8002, 0.3162], ["B", 0.4314, 0.2214, 0.7177], ["O", 0.5777, 0.6171, 0.7837], ["Ga", 0.5419, 0.7694, 0.7703], ["O", 0.3572, 0.3049, 0.6724], ["B", 0.5996, 0.1118, 0.2116], ["O", 0.975, 0.3559, 0.4896], ["O", 0.815, 0.1655, 0.1019], ["Ga", 0.7121, 0.953, 0.3482], ["O", 0.703, 0.825, 0.2472], ["B", 0.3437, 0.7603, 0.1742], ["Ga", 0.4423, 0.0011, 0.4146], ["O", 0.818, 0.8961, 0.0058], ["B", 0.9242, 0.0259, 0.4466], ["B", 0.8746, 0.0088, 0.8027], ["O", 0.9087, 0.5035, 0.0909], ["Ga", 0.993, 0.734, 0.4491], ["B", 0.8469, 0.6264, 0.5894], ["O", 0.6809, 0.7883, 0.8822], ["O", 0.0232, 0.1406, 0.0942], ["B", 0.8696, 0.1143, 0.6182], ["B", 0.7089, 0.2307, 0.0961], ["B", 0.9014, 0.2772, 0.8423], ["O", 0.5097, 0.4995, 0.3638], ["O", 0.4003, 0.4801, 0.183], ["B", 0.2578, 0.3709, 0.6834], ["O", 0.7571, 0.5108, 0.8821], ["B", 0.9051, 0.6214, 0.0786], ["O", 0.5021, 0.8371, 0.6386], ["Ga", 0.6885, 0.5275, 0.7202], ["O", 0.591, 0.6742, 0.4462], ["O", 0.4262, 0.7406, 0.0957], ["O", 0.6137, 0.5028, 0.5436], ["O", 0.777, 0.1916, 0.6195], ["Ga", 0.8076, 0.4079, 0.9865], ["O", 0.281, 0.044, 0.3512], ["B", 0.0095, 0.9075, 0.2902], ["O", 0.1371, 0.1876, 0.6716], ["B", 0.9264, 0.2041, 0.1351], ["O", 0.5418, 0.6255, 0.2209], ["O", 0.1399, 0.5126, 0.2472], ["O", 0.0995, 0.799, 0.7038], ["B", 0.765, 0.871, 0.8996], ["O", 0.2936, 0.1797, 0.0283], ["B", 0.3455, 0.7554, 0.8725], ["O", 0.1049, 0.6057, 0.6537], ["Ga", 0.1352, 0.717, 0.0155], ["B", 0.8653, 0.4079, 0.5012], ["O", 0.0805, 0.6564, 0.8428], ["O", 0.0584, 0.5802, 0.4144], ["O", 0.281, 0.2232, 0.2639], ["O", 0.2294, 0.738, 0.1532], ["O", 0.0849, 0.8845, 0.9841], ["O", 0.7018, 0.3358, 0.0565], ["O", 0.4108, 0.1543, 0.8023], ["O", 0.9996, 0.6858, 0.082], ["O", 0.2201, 0.9892, 0.8769], ["O", 0.6993, 0.0823, 0.2755], ["O", 0.9377, 0.316, 0.9479], ["O", 0.7807, 0.2657, 0.8122], ["O", 0.8979, 0.0385, 0.6961], ["Ga", 0.2185, 0.5536, 0.8497], ["B", 0.152, 0.5817, 0.3449], ["O", 0.561, 0.6039, 0.0237], ["Ga", 0.8245, 0.8193, 0.1492], ["Ga", 0.2535, 0.7981, 0.3855], ["Ga", 0.3481, 0.1246, 0.1637], ["O", 0.3338, 0.6503, 0.8236], ["O", 0.1838, 0.3855, 0.5835], ["O", 0.1451, 0.2085, 0.8675], ["Ga", 0.0682, 0.4938, 0.5496], ["Ga", 0.6717, 0.6373, 0.9339], ["O", 0.15, 0.8941, 0.2915], ["O", 0.7916, 0.9252, 0.8069], ["O", 0.7924, 0.6303, 0.6829], ["O", 0.4386, 0.8222, 0.8676], ["O", 0.8762, 0.7168, 0.535], ["O", 0.9493, 0.9275, 0.1778], ["O", 0.2095, 0.5658, 0.0036], ["O", 0.3878, 0.7981, 0.2833], ["O", 0.1663, 0.2031, 0.4187], ["B", 0.5228, 0.2141, 0.548], ["B", 0.1864, 0.9016, 0.9297], ["O", 0.8912, 0.517, 0.5496], ["O", 0.9726, 0.2693, 0.755], ["Ga", 0.5609, 0.7648, 0.3265], ["O", 0.6057, 0.1855, 0.1259], ["B", 0.4809, 0.531, 0.2572], ["O", 0.934, 0.0584, 0.8936], ["B", 0.1749, 0.8114, 0.6211], ["B", 0.7453, 0.2701, 0.6986], ["Ga", 0.2915, 0.1222, 0.8794], ["B", 0.3889, 0.8492, 0.5965], ["O", 0.2925, 0.8269, 0.6544], ["O", 0.1353, 0.8044, 0.5074], ["O", 0.5354, 0.2049, 0.6658], ["O", 0.8279, 0.9653, 0.4623], ["O", 0.6973, 0.373, 0.6624], ["B", 0.0853, 0.2218, 0.7635], ["O", 0.2506, 0.7986, 0.9335], ["Ga", 0.025, 0.4165, 0.1726], ["O", 0.4891, 0.071, 0.2291], ["Ga", 0.2495, 0.4878, 0.1282], ["B", 0.6535, 0.3822, 0.5339], ["Ga", 0.0811, 0.2352, 0.5323]]}, "run_times": ["r²SCAN and HSE06 on the channel's crystal in our DFT code (8 atoms): 15 s on 16 vCPUs (AMD EPYC).", "melt, quench and vibrations of the glass with PET-MAD, 6 runs (125 atoms): 2,158 to 3,386 s each on 4 vCPUs (AMD EPYC).", "r²SCAN relaxation of the glass in our DFT code, 6 runs (125 atoms): 205 to 811 s each on 16 vCPUs (AMD EPYC, Intel Xeon).", "levels of the glass in our DFT code, once with HSE06 and twice with dielectric-dependent PBE0, 6 runs (125 atoms): 286 to 542 s each on 16 vCPUs (AMD EPYC).", "melt and quench of the insulator on the channel with PET-MAD, 10 runs (250 atoms): 810 to 1,609 s each on 16 vCPUs (AMD EPYC, Intel Xeon).", "r²SCAN relaxation of the stack in our DFT code, 10 runs (250 atoms): 189 to 366 s each on 16 vCPUs (AMD EPYC, Intel Xeon)."]}